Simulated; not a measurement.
{"fragment": "OH", "formula": "HO", "face": "Mo₅Si₃(110)", "about": "Part of a network of reactions for the thermal atomic layer deposition of Mo5Si3 on itself. The slab was cut from the crystal at rev-vdW-DF2's lattice (a = 9.661, c = 4.905 Å), and is 6.8 Å thick, with its lowest 39% of atoms held and Si outermost. In rev-vdW-DF2 it had the lowest surface energy of 18 endings of 3 low-index faces that aren't polar, each in its smallest cell, at chemical potentials midway between those of the film's equilibria with its two neighbouring solids. In rev-vdW-DF2's tests of this slab with Cl, CO and an adatom, a finer k-mesh than the energies' moved an energy of adsorption by up to 0.01 eV (0.7%), a wider cell (where the site was the same) by 0.010 eV (0.5%), and more held layers by 0.11 eV (5.8%), where the percentages are of those energies' mean size.", "method": "Plane-wave PAW DFT. rev-vdW-DF2 made the structures and vibrations, from starts that learned potentials proposed, and r²SCAN+rVV10, optB88-vdW and RPBE are single points on those structures. optB88-vdW is close kin to rev-vdW-DF2, so their agreement shows little, and RPBE has no dispersion, so it binds large fragments too weakly. A star marks what is adsorbed. Each fragment is alone in its cell on a clean face, where a film that grows is crowded and rough. Energies are electronic, with no zero-point energy unless they say so. The slab is Mo30Si24, with its lowest 21 atoms held, in a cell of 1.01 nm² by 22.5 Å, with a dipole correction. Its k-mesh is 2×2 shifted for structures and 3×3 for energies, which are extrapolated from a Gaussian smearing of 0.2 eV. Each energy had a search for lower electronic states. rev-vdW-DF2's also tested for a magnet, and the other methods have spin only where it found one. Free molecules and solids were relaxed in rev-vdW-DF2 too, in cells and meshes of their own, and each method has one cutoff for them and the slab. Atoms count as bonded within 1.22 times the sum of their covalent radii plus 0.1 Å, and hollows of different stacking aren't told apart. Wavenumbers are with the slab held still, so by the reduced mass the stretch of a bond to one of its atoms is too low, by up to about half where that atom is much the lighter.", "search": "The learned potential PET-MAD relaxed 32 starts, which were made by docking it at random sites. It then tried 16 changes to the lowest. Another learned potential relaxed 48 more starts. DFT relaxed 4 of the proposed structures.", "known_errors": ["Against 9 binding energies of H, O and small molecules on Ru, Rh and Ir, derived from measurements, the mean absolute error was 0.33 eV (29% of the mean size) in rev-vdW-DF2, 0.49 (43%) in r²SCAN+rVV10, 0.33 (29%) in optB88-vdW and 0.29 (25%) in RPBE. In rev-vdW-DF2, all of them were too strong. RPBE's error is mostly that of NH₃ and two alkanes, which it binds too weakly or not at all. In rev-vdW-DF2, 7 differences between them of over 0.2 eV (0.61 on average) were 25% off, and 100% had the right sign. So rev-vdW-DF2 missed our pass mark (0.2 eV and 25%, with differences under 50% off and 85% right in sign). Trends between faces are barely tested. No measured case had a halogen, a precursor or a large ligand, or was on Mo or a compound.", "A random 75 early fragments were searched again, about three times as hard and from another seed. In rev-vdW-DF2 that found a state over 0.1 eV lower (3% of a mean formation energy) in 6 of them, by at most 0.8 eV. The larger ones among them had had about 50 to 65 starts on PET-MAD, where later ones have 112."], "formation_energy_eV": {"reaction": "H2O(g) → OH* + 0.5 H2(g)", "rev-vdW-DF2": -1.0, "r²SCAN+rVV10": -1.08, "optB88-vdW": -1.07, "RPBE": -0.59, "range": "0.49 eV, 52% of their mean size (0.08 eV without RPBE)", "signs": "agree"}, "in_rev-vdW-DF2": {"bonded": "O to 2 Mo", "bonds_to_the_slab_Å": {"O1–Mo(s)": [2.12, 2.12]}, "own_bonds_Å": {"O1–H2": 0.97}, "bader_charge_e": -0.56, "bader_charges_e": {"O1": -1.11, "H2": 0.55}, "work_function_eV": {"clean": 4.92, "with_it": 4.74}, "d_band_centre_of_the_bonded_atoms_when_clean_eV": -0.32, "largest_move_of_a_slab_atom_Å": 0.16, "wavenumbers_cm-1": "172 304 456 667 739 3615", "poses_and_their_eV_above_it_on_the_structures_mesh": [["O to 2 Mo", 0.0], ["O to 1 Si", 0.19], ["O to 2 Mo and 1 Si", 0.22]], "structure_Å": "O1 0.00 0.00 0.78; H2 0.58 -0.54 1.35; Mo(s) 0.95 0.92 -0.88; Mo(s) -0.84 -1.01 -0.88"}, "run_times": ["a search for a fragment's poses with the learned potential PET-MAD (56 atoms): 151 s on 16 vCPUs (Intel Xeon).", "relaxations with a learned potential, and not DFT (56 atoms): 6 s on one shared H100.", "rev-vdW-DF2 relaxation of a slab, 5 runs (54 to 56 atoms): 20 to 87 s each on 16 vCPUs (AMD EPYC).", "rev-vdW-DF2 single point on a slab, with a search for lower electronic states, 3 runs (54 to 56 atoms): 14 to 209 s each on 16 vCPUs (AMD EPYC, Intel Xeon).", "r²SCAN+rVV10 single point on a slab, with a search for lower electronic states, 2 runs (54 to 56 atoms): 88 to 105 s each on 16 vCPUs (AMD EPYC, Intel Xeon).", "optB88-vdW single point on a slab, with a search for lower electronic states, 2 runs (54 to 56 atoms): 19 to 58 s each on 16 vCPUs (AMD EPYC, Intel Xeon).", "RPBE single point on a slab, with a search for lower electronic states, 2 runs (54 to 56 atoms): 16 to 60 s each on 16 vCPUs (AMD EPYC).", "rev-vdW-DF2 force constants of an adsorbate by finite differences in the DFT code (56 atoms): 136 s on 16 vCPUs (AMD EPYC)."]}